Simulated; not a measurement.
{"formula": "Fe4Ni3", "space_group": "P6/mmm", "property": "optical response and colour of a metal", "method": {"name": "r²SCAN", "program": "dft", "known_error": "In our tests on 21 metals, its reflectance near 633 nm missed the measured one by 4 percentage points in the median, but by 19 to 28 in copper, TiN and AuAl₂, and in an earlier test by 38 in VN."}, "notes": ["The spectrum is that of independent particles, without local fields or spin–orbit coupling. The free electrons' damping isn't calculated, but taken as 0.1 eV. The transitions between bands are smeared by 0.1 eV, and their lifetimes, which would smooth peaks and dips, are left out.", "A reflectance is a flat surface's at normal incidence, and the colour is that of its mirror reflection in daylight. They and ε are means over polarisations. The film is free-standing and has that mean ε, and the sunlight is AM1.5G. The sphere is far smaller than the wavelength, and a value for a range is a mean over photon energy. The dip is the lowest clear local minimum from 390 to 750 nm, and its place is only rough.", "These are the figures of the magnetic order that is given, and can change much with that order. The plasma energy and colour can be far off if the moments are false.", "The lowest plasmon is taken as the first energy at which ε₁ rises through zero with an ε₂ under 2, or under 5 if that zero is sharp. The strongest peak of energy loss can lie far higher. Over 8 eV ε₁ often grazes zero, so the plasmon can be many eV wide, and another zero could have counted. Its energy hasn't been tested against measurement.", "The remaining notes are on the crystal's structure and ground state.", "r²SCAN puts the magnetic metals Cr, Fe and Co too low in energy beside many of their compounds, so one that has been made can seem unstable, most of all where that element is among its competing phases.", "r²SCAN can give a metal moments that are too large, or that the real one lacks, and can choose the wrong order."], "caution": "The crystal's structure or ground state is in some doubt; see the notes after the results.", "structure": {"cell": {"a": 4.565, "c": 4.488}, "sites": [["Fe", "2c", "1/3", "2/3", 0], ["Fe", "2e", 0, 0, 0.2448], ["Ni", "3g", 0.5, 0, 0.5]], "relaxed_in": "r²SCAN", "starting_structure": "a calculated one from the Alexandria database"}, "values": {"unscreened_plasma_energy_of_free_electrons_eV": 5.86, "least_unscreened_plasma_energy_over_polarisations_eV": 5.79, "polarisation_of_plasmon_and_onset": "none, as they are those of the mean ε", "lowest_plasmon_eV": 9.37, "interband_onset_eV": null, "reflectance_percent": {"450 nm": 64, "550 nm": 58, "633 nm": 61, "650 nm": 62}, "permittivity_at_633_nm": {"ε1": -5.2, "ε2": 24}, "dip_in_reflectance": {"wavelength_nm": 550, "reflectance_percent": 58}, "interband_ε2": {"0.5 eV": 53, "0.75 eV": 33, "1 eV": 29, "1.25 eV": 26, "1.5 eV": 31, "2 eV": 23, "3 eV": 14, "5 eV": 5.1}, "plasmonic_quality_−ε1/ε2_at_633_nm": 0.22, "colour_CIELAB": {"L*": 82, "a*": 2, "b*": -3, "C*": 4}, "sunlight_absorbed_by_an_opaque_piece_percent": 34, "daylight_through_a_10_nm_film_percent": 18, "width_of_hyperbolic_range_eV": 0.0, "absorption_of_a_small_sphere_in_water_um2_per_um3": {"400 to 700 nm": 13, "700 to 1350 nm": 4.5}, "mean_interband_ε2_from_800_to_2500_nm": 32}, "ground_state": {"method": "r²SCAN", "program": "dft", "energy_above_hull_meV_per_atom": 87, "magnetic_order": "ferromagnetic"}, "notes_on_the_results": {"notes": ["The free electrons' plasma energy is 5.86 eV (5.8 across c and 6.0 along c). With the transitions between bands, the lowest plasmon lies at 9.37 eV, where the mean ε₁ rises through zero and ε₂, with the free electrons' part, is 1.8.", "Up to 8 eV, the mean ε₂ of the transitions between bands has a local peak of 4.3 at 7.3 eV. It is already over 1 at 0.3 eV, the lowest energy that is looked at, so no onset is given. A clear window, in which it stays under 1 just above the plasmon, is looked for only where the plasmon lies under 5 eV.", "The absorption of a small sphere of it in water has no strong, clear peak between 0.5 and 5 eV, but rises to 101 μm² per μm³ by 5 eV. The sphere's plasmon needs ε₁ near −3.5 and a small ε₂.", "From 1.37 eV to 1.46 eV, ε₁ is negative for one polarisation and positive for another. But to count as hyperbolic it has to be larger in size than ε₂ in both, and no such range is 0.05 eV wide. Within that stretch it comes nearest at 1.40 eV, where ε is 0.58 + 32i across c and −7.5 + 24i along c.", "The remaining notes are on the crystal's structure and ground state.", "Another structure of this formula, one from Alexandria in space group P-1, lies 58 meV per atom below the crystal."]}, "run_times": {"this_property": ["r²SCAN single point with independent-particle optics (7 atoms, 11×11×11 k-mesh, 130 bands, k·p interpolation between the k-points, spin-polarised): 4.0 min on 4 vCPUs (AMD EPYC)."]}}